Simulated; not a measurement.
{"formula": "C2H10ClFeN6O3S2", "space_group": "P-1", "property": "relaxed structure and formation energy", "method": {"name": "r²SCAN+rVV10", "program": "dft", "known_error": "On molecular and organic crystals with hydrogen in our tests, none with a Hubbard U, it put 14 formation energies 0.1 eV per atom below their measured enthalpies, and made volumes 5% too small, on average. Its competing phases and elements may have used any of our builds. Put on one zero, their energies agreed within 0.13 meV per atom in nine of ten, but about one magnetic run in fifty ended in another state."}, "notes": ["The hull is built from a list of measured and predicted phases of these elements, in the same method. Most of those were relaxed by a learned potential and then loosely by DFT, which in a few left the potential's cell as it was.", "In our tests the cohesive energies of 22 transition metals missed by 0.4 eV per atom on average, and a compound carries its elements' errors in proportion.", "The formation energy leaves out zero-point energy, which matters with so much hydrogen, and in our tests those of compounds rich in N–H bonds lay 0.06 to 0.19 eV per atom below their measured enthalpies.", "The cohesive energy is relative to free atoms, and not to free molecules.", "An organic compound can lie far above the hull and still keep, since its bonds change only over high barriers.", "The groups are judged by their atoms' distances, and leave out bonds to metals.", "A label such as C1 counts that element's sites, in the structure's order.", "Our list of phases has no other structure of this formula, so none was compared.", "Its gap is called direct or indirect in the zone of the magnetic cell, which is twice as large as the crystal's primitive cell and folds its bands.", "Without a U, the gap in r²SCAN+rVV10 of a compound with moments on an open d shell can be several times too narrow.", "r²SCAN+rVV10 can choose the wrong magnetic order, or give one to a crystal that really has none."], "structure": {"cell": {"a": 6.126, "b": 7.701, "c": 13.456, "alpha": 105.08, "beta": 91.32, "gamma": 108.6}, "sites": [["Fe", "2i", 0.1265, 0.2077, 0.3523], ["C", "2i", 0.0571, 0.1703, 0.1193], ["C", "2i", 0.0927, 0.6085, 0.3445], ["O", "2i", 0.2624, 0.0367, 0.4925], ["O", "2i", 0.2983, 0.6814, 0.995], ["O", "2i", 0.3622, 0.9134, 0.6711], ["N", "2i", 0.1386, 0.3224, 0.0852], ["N", "2i", 0.1254, 0.4281, 0.6359], ["N", "2i", 0.1609, 0.8544, 0.6648], ["N", "2i", 0.1715, 0.7049, 0.2772], ["N", "2i", 0.1635, 0.9375, 0.9052], ["N", "2i", 0.2368, 0.1187, 0.4341], ["H", "2i", -0.031, 0.6441, 0.9595], ["H", "2i", 0.0678, 0.7545, 0.2405], ["H", "2i", 0.1789, 0.4901, 0.5789], ["H", "2i", 0.2403, 0.3961, 0.6776], ["H", "2i", 0.2235, 0.0569, 0.881], ["H", "2i", 0.3026, 0.4129, 0.1109], ["H", "2i", 0.2721, 0.8928, 0.9426], ["H", "2i", 0.3354, 0.7231, 0.2586], ["H", "2i", 0.3216, 0.5793, 0.9404], ["H", "2i", 0.4031, 0.6959, 0.0544], ["S", "2i", 0.2485, 0.114, 0.1931], ["S", "2i", 0.2848, 0.5367, 0.4086], ["Cl", "2i", 0.3545, 0.3281, 0.8293]], "relaxed_in": "r²SCAN+rVV10", "before_relaxation": {"source": "a calculated one from the Materials Cloud three-dimensional crystals database, as copied in the data set Massive Atomic Diversity", "space_group": "P-1", "cell": {"a": 6.319, "b": 7.686, "c": 13.799, "alpha": 101.52, "beta": 94.18, "gamma": 108.08}, "sites": [["Fe", "2i", 0.1146, 0.2038, 0.3521], ["C", "2i", 0.0283, 0.1644, 0.127], ["C", "2i", 0.09, 0.6061, 0.3454], ["O", "2i", 0.2689, 0.0343, 0.491], ["O", "2i", 0.3121, 0.669, 0.981], ["O", "2i", 0.3557, 0.8974, 0.6736], ["N", "2i", 0.1052, 0.3193, 0.0938], ["N", "2i", 0.1165, 0.4155, 0.6336], ["N", "2i", 0.1594, 0.8487, 0.6655], ["N", "2i", 0.1685, 0.6988, 0.2773], ["N", "2i", 0.1852, 0.9435, 0.8998], ["N", "2i", 0.2293, 0.114, 0.4319], ["H", "2i", 0.0074, 0.6425, 0.9484], ["H", "2i", 0.0811, 0.7698, 0.2446], ["H", "2i", 0.1672, 0.4723, 0.5744], ["H", "2i", 0.2293, 0.3821, 0.6779], ["H", "2i", 0.2455, 0.0645, 0.8747], ["H", "2i", 0.2663, 0.4094, 0.1198], ["H", "2i", 0.2919, 0.8914, 0.9361], ["H", "2i", 0.3231, 0.703, 0.2567], ["H", "2i", 0.342, 0.5718, 0.9299], ["H", "2i", 0.4038, 0.6746, 0.0437], ["S", "2i", 0.2154, 0.1059, 0.2034], ["S", "2i", 0.2698, 0.5185, 0.4084], ["Cl", "2i", 0.3963, 0.3427, 0.8287]]}}, "values": {"formation_energy_eV_per_atom": -0.414, "energy_above_hull_meV_per_atom": 240, "cohesive_energy_eV_per_atom": 3.95, "band_gap_eV": 2.21, "gap_is_direct": false, "least_direct_gap_eV": 2.22, "density_g_per_cm3": 1.85, "volume_Å3_per_atom": 11.54, "magnetic_order": "antiferromagnetic", "kind_of_order_is_decided_in_this_method": true, "net_moment_μB_per_formula_unit": 0.0, "covalent_groups_of_non_metals_per_formula_unit": {"CH4N2S": 2, "NO": 2, "H2O": 1}, "dimensions_of_bonding": 0, "is_polar": false, "nearest_neighbours_Å": {"O–H": 0.97, "N–H": 1.01, "O–N": 1.16, "C–N": 1.32, "Fe–N": 1.66, "C–S": 1.74, "H–Cl": 2.19}, "neighbours": {"Fe": "2 N at 1.66 and 1.67 Å (117° apart) and 2 S at 2.30 and 2.31 Å [FeN₂S₂ tetrahedron, uneven bonds, angles 107 to 117°]", "C1 and C2": "2 N at 1.32 Å (120° apart) and 1 S at 1.74 to 1.75 Å", "O1 and O3": "1 N at 1.16 Å", "O2": "2 H at 0.97 and 0.98 Å (104° apart)", "N1, N2, N4 and N5": "2 H at 1.01 to 1.02 Å (119 to 121° apart) and 1 C at 1.32 Å", "N3 and N6": "1 O at 1.16 Å and 1 Fe at 1.66 to 1.67 Å (O–N–Fe 165 to 172°)", "H1 and H7": "1 N at 1.02 Å, facing 1 O at 1.97 to 1.98 Å (N–H···O 143 to 145°)", "H2": "1 N at 1.02 Å, facing 1 Cl at 2.55 Å (N–H···Cl 141°)", "H3": "1 N at 1.01 Å, facing 1 S at 2.48 Å (N–H···S 162°)", "H4, H5, H6 and H8": "1 N at 1.01 to 1.02 Å, facing 1 Cl at 2.28 to 2.38 Å (N–H···Cl 150 to 179°)", "H9 and H10": "1 O at 0.97 to 0.98 Å, facing 1 Cl at 2.19 to 2.21 Å (O–H···Cl 168 to 173°)", "S1 and S2": "1 C at 1.74 to 1.75 Å and 1 Fe at 2.30 to 2.31 Å (C–S–Fe 98 to 103°)", "Cl": "3 H (1 at 2.19, 1 at 2.21 and 1 at 2.28 Å)"}, "lowest_mixture_of_other_formulas": [{"formula": "NH4HCO3", "space_group": "Pccn", "share_of_atoms": 0.3, "formation_energy_eV_per_atom": -0.965, "structure_is_from": "the Materials Project"}, {"formula": "NH4Cl", "space_group": "P-43m", "share_of_atoms": 0.24, "formation_energy_eV_per_atom": -0.706, "structure_is_from": "the Materials Project"}, {"formula": "NH4CH2O2N", "space_group": "Ibam", "share_of_atoms": 0.165, "formation_energy_eV_per_atom": -0.731, "structure_is_from": "the Materials Project"}, {"formula": "N2", "space_group": "P4_2/mnm", "share_of_atoms": 0.14, "formation_energy_eV_per_atom": -0.047, "structure_is_from": "the Materials Project"}, {"formula": "FeS2", "space_group": "Pnnm", "share_of_atoms": 0.12, "formation_energy_eV_per_atom": -0.57, "structure_is_from": "the Materials Project"}, {"formula": "C", "share_of_atoms": 0.035}], "energy_above_that_mixture_meV_per_atom": 240}, "notes_on_the_results": {"notes": ["DFT reaches this structure both by itself and after a learned potential has taken the relaxation's first steps. No distortion of lower symmetry was looked for, except any that an order of spins or orbitals brings, so the crystal may be unstable against one.", "The strongest bonds, judged by their lengths, form separate FeC₂O₂N₆H₈S₂ and H₂O groups and single Cl atoms, and the shortest contact between those is O–H at 1.97 Å. Between atoms other than H it is O–N at 2.85 Å.", "The formation energy is relative to ferromagnetic bcc Fe, graphite, O₂ molecules, N₂ molecules, H₂ molecules, orthorhombic S₈ and Cl₂ molecules.", "The FeS₂ in the mixture lies 7 meV per atom below its usual form, which is in space group Pa-3 (COD 7700358)."]}, "run_times": {"relaxation_and_ground_state": ["The learned potential PET-OMat, first guess at the structure, which DFT may not use (50 atoms): 15 s on 4 vCPUs (AMD EPYC).", "r²SCAN+rVV10 single point, 30 runs: from 8 s (50 atoms, 18 k-points, light settings) to 59 s (50 atoms, 64 k-points, spin-polarised, light settings) on 16 vCPUs (Intel Xeon), summing to 12 min.", "r²SCAN+rVV10 relaxation, 8 runs: from 22 s (50 atoms, 18 k-points, spin-polarised, 2 steps) to 3.3 min (100 atoms, 45 k-points, spin-polarised, 6 steps) on 16 vCPUs (Intel Xeon), summing to 9.9 min.", "r²SCAN+rVV10 single point with band energies, 3 runs (100 atoms, 45 k-points, spin-polarised): from 70 s (bands at 15 k-points) to 4.2 min (bands at 69 k-points) on 16 vCPUs (Intel Xeon), summing to 7.8 min.", "Together these used 8.0 vCPU-hours."]}}